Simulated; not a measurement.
{"step": "CNH2* → CNH* + H*", "face": "W(110)", "about": "Part of a network of reactions for the thermal atomic layer deposition of W on itself. The slab was cut from the crystal at rev-vdW-DF2's lattice (a = 3.172 Å), and is 6.7 Å thick, with its lowest 50% of atoms held. In rev-vdW-DF2's tests of this slab with Cl, CO and an adatom, a finer k-mesh than the energies' moved an energy of adsorption by up to 0.04 eV (2.1%), a wider cell (where the site was the same) by 0.010 eV (0.5%), and more held layers by 0.02 eV (0.8%), where the percentages are of those energies' mean size.", "method": "Plane-wave PAW DFT in our DFT code. rev-vdW-DF2 made the structures and vibrations, from starts that learned potentials proposed, and r²SCAN+rVV10, optB88-vdW and RPBE are single points on those structures. optB88-vdW is close kin to rev-vdW-DF2, so their agreement shows little, and RPBE has no dispersion, so it binds large fragments too weakly. A star marks what is adsorbed. Each fragment is alone in its cell on a clean face, where a film that grows is crowded and rough. Energies are electronic, with no zero-point energy unless they say so. The slab is W64, with its lowest 32 atoms held, in a cell of 1.14 nm² by 22.5 Å, with a dipole correction. Its k-mesh is 3×3 for structures and 3×3 for energies, which are extrapolated from a Gaussian smearing of 0.2 eV. Each energy had a search for lower electronic states. rev-vdW-DF2's also tested for a magnet, and the other methods have spin only where it found one. Wavenumbers are with the slab held still, so by the reduced mass the stretch of a bond to one of its atoms is too low, by up to about half where that atom is much the lighter. Reactants and products are each at their lowest found, and apart, from runs that aren't among those timed here. Atoms count as bonded within 1.22 times the sum of their covalent radii plus 0.1 Å, and hollows of different stacking aren't told apart.", "search": "The learned potential PET-MAD began 18 scans and 40 guesses with the bonds half made, and refined the lowest, which it also tried at 24 other places. Another learned potential climbed from 32 copies of the lowest tops. DFT tried 3 of the lowest paths, and a lower one may exist. Moves between sites and conformers are taken to be faster than the step. One calculator jumped between all these structures, which is the likely cause of any warning on its trajectory's energy.", "known_errors": ["Against 15 barriers of small molecules on Ru, Rh, Ir and NiAl, derived from measurements (three are those of functionals that match molecular beams, one of them RPBE), the mean absolute error was 0.41 eV (46% of the mean size) in rev-vdW-DF2, 0.50 (55%) in r²SCAN+rVV10, 0.35 (39%) in optB88-vdW and 0.16 (18%) in RPBE. On average rev-vdW-DF2 put the 7 from the gas 0.56 eV (77%) too low, the 5 splittings on the surface 0.29 eV (31%) too low and the 3 recombinations 0.28 eV (22%) too high. In rev-vdW-DF2, 29 differences between them of over 0.2 eV (0.87 on average) were 58% off, and 86% had the right sign. So rev-vdW-DF2 missed our pass mark (0.2 eV and 25%, with differences under 50% off and 85% right in sign). RPBE met it. Trends between faces are barely tested. No measured case had a halogen, a precursor or a large ligand, or was on Mo or a silicide.", "A random 162 steps were searched again on PET-MAD alone, about three times as hard and from another seed. In rev-vdW-DF2 its top was over 0.1 eV lower (about 14% of a typical barrier) in 24, and that much higher in 11. Only 10 of the lower ones were converged saddles that lead to the products, and those were at most 0.5 eV lower.", "As a test of the program alone, VASP made r²SCAN+rVV10 single points on the same structures for 1099 steps of smaller fragments without spin. Its barriers differed from our DFT code's by a mean 0.004 eV (0.6% of their mean size), and by at most 0.03."], "outcome": "The top is a saddle that was converged on DFT's forces, with a negative curvature along its mode. DFT relaxations from its two sides gave the structures before and after it. Those could stop at 0.05 eV/Å, so either may be a shelf and no true minimum.", "top_above_the_reactants_eV": {"rev-vdW-DF2": 1.18, "r²SCAN+rVV10": 1.19, "optB88-vdW": 1.22, "RPBE": 1.16, "range": "0.06 eV, 5% of their mean size (0.04 eV without RPBE)"}, "reaction_energy_eV": {"rev-vdW-DF2": -0.57, "r²SCAN+rVV10": -0.79, "optB88-vdW": -0.51, "RPBE": -0.45, "range": "0.34 eV, 59% of their mean size (0.28 eV without RPBE)", "signs": "agree"}, "rates": {"about": "By transition-state theory, at kT/h over the highest in free energy of the top and the two sides, with no tunnelling, diffusion or count of equivalent paths. Where two fragments meet, a constant is per site, and is to be multiplied by both coverages. The adsorbate's atoms vibrate harmonically on a rigid slab, with imaginary modes and those under 50 cm⁻¹ raised to that, which understates the entropy of what is loosely bound.", "°C": [200, 300, 400], "forward": {"rev-vdW-DF2_zero_point_change_to_the_top_eV": -0.24, "rev-vdW-DF2_prefactor_over_the_top_at_300_°C_per_s": "2.5e+13", "log10_rate_constant_per_s": {"rev-vdW-DF2": [3.2, 5.1, 6.4], "r²SCAN+rVV10": [3.1, 5.0, 6.3], "optB88-vdW": [2.8, 4.7, 6.1], "RPBE": [3.5, 5.3, 6.6], "range": [0.7, 0.6, 0.5], "range_without_RPBE": [0.4, 0.4, 0.3]}}, "backward": {"rev-vdW-DF2_zero_point_change_to_the_top_eV": -0.06, "rev-vdW-DF2_prefactor_over_the_top_at_300_°C_per_s": "2.7e+13", "log10_rate_constant_per_s": {"rev-vdW-DF2": [-4.6, -1.4, 0.9], "r²SCAN+rVV10": [-7.1, -3.4, -0.8], "optB88-vdW": [-4.4, -1.2, 1.0], "RPBE": [-3.1, -0.2, 1.9], "range": [4.0, 3.2, 2.7], "range_without_RPBE": [2.7, 2.2, 1.8]}}}, "in_rev-vdW-DF2": {"apart": {"CNH2*": "C to 3 W; N to 1 W", "CNH*": "C to 3 W; N to 3 W", "H*": "H to 3 W"}, "along_the_path": {"before": {"eV_against_the_top_on_the_structures_mesh": -1.18, "parting_N2–H4_Å": 1.02, "bonded": "C to 3 W; N to 1 W"}, "top": {"eV_against_the_top_on_the_structures_mesh": 0.0, "parting_N2–H4_Å": 1.41, "bonded": "C to 3 W; N to 1 W; H to 1 W"}, "after": {"eV_against_the_top_on_the_structures_mesh": -1.54, "parting_N2–H4_Å": 3.05, "bonded": "C to 3 W; N to 2 W; H to 3 W"}}, "at_the_top": {"bonds_to_the_slab_Å": {"C1–W(s)": [2.02, 2.21, 2.43], "N2–W(s)": [2.35], "H4–W(s)": [1.94]}, "own_bonds_Å": {"C1–N2": 1.35, "N2–H3": 1.03}, "bader_charge_e": -1.03, "bader_charges_e": {"C1": -0.36, "N2": -1.08, "H3": 0.39, "H4": 0.02}, "work_function_eV": {"clean": 5.02, "with_it": 4.78}, "d_band_centre_of_the_bonded_atoms_when_clean_eV": 0.0, "largest_move_of_a_slab_atom_Å": 0.09, "wavenumbers_cm-1": "1418i 121 209 284 386 454 625 666 1085 1291 1413 3297", "structure_Å": "C1 0.00 0.00 1.40; N2 -0.50 -0.92 2.26; H3 -1.24 -0.63 2.91; H4 -0.62 -2.18 1.63; W(s) -1.24 -1.24 0.05; W(s) 0.62 1.38 0.07; W(s) 1.60 -1.18 0.01"}}, "run_times": ["a search for a fragment's poses with the learned potential PET-MAD (68 atoms): 94 s on 16 vCPUs (Intel Xeon).", "a search for a step's saddles with the learned potential PET-MAD (68 atoms): 645 s on 16 vCPUs (Intel Xeon).", "rev-vdW-DF2 search for a saddle and its ends in our DFT code, with the learned potential PET-MAD choosing the steps (68 atoms): 2,468 s on 16 vCPUs (Intel Xeon).", "rev-vdW-DF2 relaxation of a slab in our DFT code (64 atoms): 78 s on 16 vCPUs (Intel Xeon).", "rev-vdW-DF2 single point on a slab in our DFT code, with a search for lower electronic states, 3 runs (64 to 68 atoms): 35 to 486 s each on 16 vCPUs (AMD EPYC, Intel Xeon).", "r²SCAN+rVV10 single point on a slab in our DFT code, with a search for lower electronic states, 2 runs (64 to 68 atoms): 196 to 449 s each on 16 vCPUs (Intel Xeon).", "optB88-vdW single point on a slab in our DFT code, with a search for lower electronic states, 2 runs (64 to 68 atoms): 66 to 75 s each on 16 vCPUs (AMD EPYC, Intel Xeon).", "RPBE single point on a slab in our DFT code, with a search for lower electronic states, 2 runs (64 to 68 atoms): 36 to 67 s each on 16 vCPUs (AMD EPYC, Intel Xeon).", "searches for saddles and their ends with a learned potential, and not DFT (68 atoms): 15 s on one shared H100.", "rev-vdW-DF2 force constants of an adsorbate by finite differences in our DFT code (68 atoms): 1,651 s on 16 vCPUs (Intel Xeon)."]}